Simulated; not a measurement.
{"formula": "LiBr·2H2O", "space_group": "P2_1/c", "property": "electric field gradients and quadrupole couplings", "method": {"name": "r²SCAN+rVV10", "program": "dft", "known_error": "In our tests on 74 crystals, 83 quadrupole couplings of various elements lay typically 10% from the measured ones, and within 25% four times in five, though small ones can be far off."}, "notes": ["The gradients are for atoms at rest. Vzz is the tensor's principal value of largest size. A coupling is the size of eQVzz/h, for the isotope's tabulated quadrupole moment Q (Stone, IAEA, INDC(NDS)-0833, 2021). A site's number counts its element's sites in the structure's order.", "Our tests had no ²H. Where water or a CH₃, NH₃ or NH₄ group turns, a measured coupling is an average, and can be far smaller.", "The remaining notes are on the crystal's structure and ground state.", "The gap in r²SCAN+rVV10 is typically 20 to 30% too narrow, by our tests."], "caution": "Some of these results are doubtful; see the notes after them.", "values": {"sites": {"Li": {"Vzz_1e21_V_per_m2": -0.112, "asymmetry": 0.7, "isotope": "7Li", "quadrupole_coupling_size_MHz": 0.109, "highest_NQR_line_MHz": 0.059}, "O1": {"Vzz_1e21_V_per_m2": -14.1, "asymmetry": 0.8, "isotope": "17O", "quadrupole_coupling_size_MHz": 8.72, "highest_NQR_line_MHz": 2.38}, "O2": {"Vzz_1e21_V_per_m2": -13.8, "asymmetry": 0.8, "isotope": "17O", "quadrupole_coupling_size_MHz": 8.53, "highest_NQR_line_MHz": 2.33}, "H1": {"Vzz_1e21_V_per_m2": 3.49, "asymmetry": 0.12, "isotope": "2H", "quadrupole_coupling_size_MHz": 0.241, "highest_NQR_line_MHz": 0.188}, "H2": {"Vzz_1e21_V_per_m2": 3.56, "asymmetry": 0.13, "isotope": "2H", "quadrupole_coupling_size_MHz": 0.246, "highest_NQR_line_MHz": 0.192}, "H3": {"Vzz_1e21_V_per_m2": 4.05, "asymmetry": 0.11, "isotope": "2H", "quadrupole_coupling_size_MHz": 0.28, "highest_NQR_line_MHz": 0.218}, "H4": {"Vzz_1e21_V_per_m2": 3.75, "asymmetry": 0.12, "isotope": "2H", "quadrupole_coupling_size_MHz": 0.259, "highest_NQR_line_MHz": 0.202}, "Br": {"Vzz_1e21_V_per_m2": 1.71, "asymmetry": 0.6, "Vzz_axis": "at 64° to the line to its nearest atom, an H", "isotope": "79Br", "quadrupole_coupling_size_MHz": 12.7, "highest_NQR_line_MHz": 6.75}}}, "structure": {"cell": {"a": 6.265, "b": 9.386, "c": 6.212, "beta": 110.89}, "sites": [["Li", "4e", 0.0018, 0.1604, 0.0399], ["O", "4e", 0.1816, 0.2034, 0.8116], ["O", "4e", 0.1937, 0.5135, 0.6919], ["H", "4e", 0.2112, 0.1072, 0.7663], ["H", "4e", 0.2168, 0.5426, 0.8502], ["H", "4e", 0.3337, 0.2421, 0.8878], ["H", "4e", 0.3482, 0.0043, 0.1949], ["Br", "4e", 0.3017, 0.621, 0.2134]], "relaxed_in": "r²SCAN+rVV10", "starting_structure": "a guess, made by putting other elements into another crystal's structure, and relaxing or resizing it with learned potentials"}, "ground_state": {"method": "r²SCAN+rVV10", "program": "dft", "energy_above_hull_meV_per_atom": 0, "magnetic_order": "none"}, "notes_on_the_results": {"notes": ["By Löwdin's projections, Br's p orbital along the axis of Vzz holds 1.86 electrons, and the two across it 1.89 each on average. These counts move charge from anions to cations, so they compare only between sites with like neighbours, and to about 0.03 electron. In our tests an imbalance of under 0.2 electron followed the gradient poorly.", "Where the asymmetry is near 1, Vzz's sign and axis say little."]}, "run_times": {"this_property": ["r²SCAN+rVV10 single point with electric field gradients (32 atoms, 120 k-points): 11 s on 16 vCPUs (Intel Xeon).", "r²SCAN+rVV10 single point (32 atoms, 120 k-points): 21 s on 16 vCPUs (Intel Xeon).", "Together these used 8.5 vCPU-minutes."]}}